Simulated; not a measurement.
{"formula": "Cs2Li2PaTe4", "space_group": "C2/m", "property": "altermagnetism and spin splitting", "method": {"name": "r²SCAN+rVV10", "program": "dft", "known_error": "Its classing of a given order agreed with a second analysis for all 137 antiferromagnets in our tests, so it is as sure as the calculated order and structure."}, "notes": ["The values leave out spin–orbit coupling.", "The remaining notes are on the crystal's structure and ground state.", "Few compounds of Pa have been made, so a missing competing phase is likelier than usual.", "A partly filled 5f shell has several states in r²SCAN, and a calculation can end in one that is up to 0.1 eV per atom above the lowest, with another gap and another ranking of the magnetic orders.", "The moments on protactinium are the spins alone, without the orbital moment, which opposes the spin and is usually as large or larger. The real moments on protactinium, and their order, may be quite different, or they may vanish.", "With moments on an open 5f shell, the gap in r²SCAN+rVV10 was typically one to two thirds of HSE06's in our tests, both without spin–orbit coupling, which may narrow them.", "With spin–orbit coupling a gap in r²SCAN+rVV10 is usually too narrow, so it needn't be nearer the real one than the gap without.", "r²SCAN+rVV10 can choose the wrong magnetic order, or give one to a crystal that really has none."], "structure": {"cell": {"a": 16.82, "b": 4.624, "c": 8.732, "beta": 108.94}, "sites": [["Cs", "4i", 0.138, 0, 0.5644], ["Li", "4i", 0.3194, 0, 0.0144], ["Pa", "2a", 0, 0, 0], ["Te", "4i", 0.1924, 0, 0.1636], ["Te", "4i", 0.4841, 0, 0.2296]], "relaxed_in": "r²SCAN+rVV10", "starting_structure": "a calculated one from the Alexandria database"}, "values": {"is_altermagnet": false, "largest_spin_moment_within_a_sphere_μB": 1.07}, "ground_state": {"method": "r²SCAN+rVV10", "program": "dft", "energy_above_hull_meV_per_atom": 0, "magnetic_order": "antiferromagnetic"}, "notes_on_the_results": {"notes": ["In the calculated order, spins are opposed in all of the Pa–Pa pairs at 4.62 Å. The real crystal's pattern can be another.", "It isn't an altermagnet, since a translation takes one spin's atoms to the other's, which makes the two spins' bands the same at every k-point. None of the orders that were searched is one."]}}